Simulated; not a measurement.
{"formula": "MgAg2Ga6", "space_group": "P6/mmm", "property": "electric field gradients and quadrupole couplings", "method": {"name": "r²SCAN", "program": "dft", "known_error": "In our tests on 74 crystals, 83 quadrupole couplings of various elements lay typically 10% from the measured ones, and within 25% four times in five, though small ones can be far off."}, "notes": ["The gradients are for atoms at rest. Vzz is the tensor's principal value of largest size. A coupling is the size of eQVzz/h, for the isotope's tabulated quadrupole moment Q (Stone, IAEA, INDC(NDS)-0833, 2021)."], "caution": "Some of these results are doubtful; see the notes after them.", "values": {"sites": {"Mg": {"Vzz_1e21_V_per_m2": -0.26, "asymmetry": 0.0, "isotope": "25Mg", "quadrupole_coupling_size_MHz": 1.27, "highest_NQR_line_MHz": 0.382}, "Ag": {"Vzz_1e21_V_per_m2": -2.39, "asymmetry": 0.0}, "Ga": {"Vzz_1e21_V_per_m2": -3.23, "asymmetry": 0.35, "Vzz_axis": "at right angles to c (towards a neighbouring Ga)", "isotope": "69Ga", "quadrupole_coupling_size_MHz": 13.3, "highest_NQR_line_MHz": 6.81}}}, "structure": {"cell": {"a": 8.015, "c": 2.881}, "sites": [["Mg", "1a", 0, 0, 0], ["Ag", "2c", "1/3", "2/3", 0], ["Ga", "6k", 0.3348, 0, 0.5]], "relaxed_in": "r²SCAN", "starting_structure": "a calculated one from the Alexandria database"}, "ground_state": {"method": "r²SCAN", "program": "dft", "energy_above_hull_meV_per_atom": 135, "magnetic_order": "none"}, "notes_on_the_results": {"notes": ["By Löwdin's projections, Ga's p orbital along the axis of Vzz holds 0.81 electrons, and the two across it 0.70 each on average. These counts move charge from anions to cations, so they compare only between sites with like neighbours, and to about 0.03 electron. In our tests an imbalance of under 0.2 electron followed the gradient poorly.", "At Mg and Ag, a coarser mesh of k-points may change the gradient by up to a quarter, or by 0.04 × 10²¹ V/m² where it is small."]}, "run_times": {"this_property": ["r²SCAN single point with electric field gradients (9 atoms, 2,800 k-points): 20 s on 16 vCPUs (Intel Xeon).", "r²SCAN single point with electric field gradients (9 atoms, 1,408 k-points): 45 s on 4 vCPUs (Intel Xeon).", "r²SCAN single point (9 atoms, 612 k-points): 40 s on 4 vCPUs (Intel Xeon).", "Together these used 11 vCPU-minutes."]}}